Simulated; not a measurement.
{"material": "amorphous SiO₂/largely crystalline HfO₂ with an oxide layer of 75% Mo and 25% Pa", "family": "dipole layers between amorphous silica and largely crystalline hafnia", "design": {"dopant": "Pa", "codopant": "Mo", "share": 75}, "added_cations_1e14_per_cm2": {"Mo": 5.44, "Pa": 1.81}, "method": "Learned potentials made this structure. NEP89 quenched the two films, and PET-MAD relaxed them, and then, with every mass set to 25 u, melted the middle of the stack at 5000 K, held it at 3200 K for 4.5 ps, cooled it to 1400 K in 9 ps and then to 100 K, and relaxed it. r²SCAN at 500 eV (PAW, Γ point, dipole correction) then relaxed it for up to 12 steps, towards 0.12 eV/Å. Atoms tagged 0 stayed where the potentials put them, and those tagged 2 moved as one body. The undoped stacks' and crystalline oxides' values were calculated beforehand in the DFT code, with the same PAW files. A threshold shift is the vacuum step of a blank, which is the same stack with a layer of HfO₂, less this stack's.", "check_against_measurements": "This method missed its check: for six elements, differences between mean shifts were 0.32 V off, where 0.25 was allowed and predicting no change gives 0.44. That supports a large change's direction, and not its size. The other quantities are unchecked. No measured shift was compared for Mo. No measured shift was compared for Pa.", "limits": "There is no silicon channel, gate metal or fixed charge, and the layer was put at the interface by hand. The potentials have no explicit long-range electrostatics. PET-MAD's energies favour large dipoles more than r²SCAN's do, so it probably exaggerates differences between layers. The slab's free faces can set its gap. The melt's height is fixed by an assumed volume for each oxide, which the added thickness mostly repeats.", "note": "This is one small glass. Its step scatters from glass to glass by 0.6 to 1.2 V, depending on the layer, so only the mean of many is a prediction. A state's shares are as the DFT code divides it among the atoms, and another division would give other shares.", "zero_of_the_shifts": "The blank only adds HfO₂ to HfO₂, which should shift nothing, yet its vacuum step lies 0.26 ± 0.05 V from that of the stack with no layer, for an unknown cause. So the zero of these shifts is unsure by about that much, and those from the blank were mostly more negative than the measured ones. This layer's mean shift is negative from the blank and positive from the stack with no layer, so the calculation doesn't show which way it moves a threshold.", "threshold_shift_of_all_cells_V": {"mean": -0.238, "standard_error": 0.08, "cells": 124, "mean_from_the_stack_with_no_layer": 0.026}, "r2SCAN": {"vacuum_step_hafnia_less_silica_eV": -1.952, "slab_gap_eV": 2.22, "highest_filled_state_shares": {"Si": 0.06, "O": 0.94, "Hf": 0.0, "Pa": 0.0, "Mo": 0.0}, "lowest_empty_state_shares": {"Si": 0.0, "O": 0.28, "Hf": 0.01, "Pa": 0.27, "Mo": 0.44}, "threshold_shift_V": 0.473, "largest_force_left_eV_per_angstrom": 0.625, "dopants": {"Mo": {"effective_coordination_number": 3.98, "oxygen_bond_angstrom": 1.781, "share_of_its_oxygens_on_Si": 0.12, "share_of_its_oxygens_on_Hf": 0.38}, "Pa": {"effective_coordination_number": 6.12, "oxygen_bond_angstrom": 2.22, "share_of_its_oxygens_on_Si": 0.29, "share_of_its_oxygens_on_Hf": 0.36}}, "Si_O_Si_bridges": 45, "oxygens_on_one_Si": 7, "O_O_bonds": 0}, "structure_from_the_learned_potentials": {"cell_angstrom": [10.5, 10.5, 31.0], "elements": "Si O Si O O O O O O Si O O Si O O O Si O O O Si O O O Si O O O O O Si O Si Si Si Si Si Si O O O O O Si Si O O O Si O O Si O Si Si O O Si O Si O O O O Si O O O O O Si O O Hf O O O O O O O O Hf Hf O Hf O O Hf O O O O O O O O O Hf Hf Hf Hf Hf Hf Hf O Hf O O O O O Hf Hf Hf Hf O O O Hf O O O Hf O O O Hf O O O O O Hf Hf O O O O Hf O Hf O O O Pa O O Pa Mo O O O Mo O O O Mo O O O Mo Mo O O O O O O O O O O Mo O", "tags": "0010100110000100011111110000010100001110001101101101011001100100011011102112212211121121212121122212121112211112112122112222112222121221121212211111111111111111111111111111111", "positions_angstrom": [[4.132, 8.754, 6.147], [2.688, 8.373, 5.445], [7.278, 0.966, 13.57], [7.721, 10.191, 6.508], [2.044, 4.282, 17.148], [3.812, 10.216, 6.755], [1.936, 1.716, 6.265], [4.211, 1.372, 10.911], [7.168, 4.758, 17.944], [5.612, 3.394, 6.859], [0.353, 2.418, 8.355], [10.269, 0.332, 6.861], [8.254, 7.881, 8.682], [9.267, 2.837, 10.512], [8.756, 3.938, 8.117], [3.432, 5.638, 8.565], [9.342, 2.672, 8.948], [1.821, 2.165, 10.952], [0.728, 8.334, 11.679], [6.244, 2.886, 10.936], [1.768, 9.554, 12.018], [4.474, 4.796, 10.703], [8.218, 4.526, 12.204], [1.17, 6.346, 9.851], [0.407, 1.832, 6.817], [3.043, 1.366, 8.534], [9.001, 9.326, 8.665], [4.945, 4.82, 6.435], [0.233, 7.231, 5.766], [8.184, 7.348, 10.184], [9.237, 6.753, 6.205], [3.531, 7.336, 10.393], [8.638, 3.799, 6.49], [2.546, 6.866, 9.19], [3.883, 5.871, 7.01], [1.753, 7.31, 6.292], [0.743, 6.735, 11.35], [5.241, 2.083, 11.901], [2.349, 10.117, 10.574], [9.83, 2.774, 5.989], [2.514, 5.866, 6.115], [5.71, 3.415, 8.463], [0.052, 3.012, 12.705], [1.324, 2.029, 12.52], [7.04, 8.724, 6.289], [2.351, 2.522, 13.69], [2.805, 8.785, 13.046], [8.46, 1.379, 8.47], [5.863, 4.144, 9.984], [5.956, 0.847, 12.664], [4.424, 7.41, 7.035], [8.141, 5.987, 11.24], [5.634, 8.903, 5.485], [3.752, 6.064, 11.428], [9.043, 3.159, 12.087], [9.16, 6.843, 7.828], [8.917, 5.226, 5.777], [2.819, 1.136, 10.148], [7.012, 5.259, 10.162], [3.354, 1.25, 6.966], [6.888, 8.104, 7.81], [9.807, 6.137, 11.618], [7.098, 3.296, 6.193], [4.581, 2.198, 6.454], [8.854, 0.055, 7.62], [1.111, 0.394, 12.722], [4.233, 2.732, 15.683], [1.863, 7.658, 7.912], [4.511, 6.496, 12.758], [2.125, 6.048, 12.135], [3.66, 3.326, 14.258], [8.114, 7.74, 5.542], [9.127, 1.474, 25.501], [6.622, 1.417, 20.286], [10.47, 5.113, 21.456], [6.318, 1.472, 25.551], [9.128, 4.977, 25.498], [8.055, 8.474, 21.929], [1.388, 3.223, 23.739], [3.883, 8.473, 25.502], [5.218, 8.505, 21.692], [10.022, 3.826, 17.081], [1.668, 8.411, 19.709], [10.422, 10.221, 25.128], [5.84, 6.35, 16.283], [4.005, 3.134, 21.376], [3.878, 1.479, 25.497], [5.672, 6.21, 20.68], [7.755, 1.474, 24.028], [2.725, 1.513, 21.9], [3.919, 6.722, 23.542], [5.208, 1.408, 21.724], [9.134, 8.475, 25.501], [0.922, 6.492, 18.468], [8.199, 3.017, 19.83], [3.875, 4.977, 25.502], [6.317, 4.972, 25.552], [3.913, 3.23, 23.542], [7.007, 4.921, 20.01], [5.172, 6.724, 25.128], [6.657, 8.462, 20.288], [2.506, 4.975, 24.026], [9.531, 3.324, 21.431], [9.376, 6.734, 21.437], [3.949, 6.8, 21.419], [6.638, 3.224, 23.738], [10.425, 6.724, 25.123], [0.229, 3.103, 19.76], [7.963, 4.881, 21.834], [9.249, 6.214, 16.981], [7.945, 1.407, 21.862], [9.164, 3.222, 23.544], [1.439, 1.504, 20.239], [3.05, 2.561, 17.496], [7.755, 4.974, 24.027], [4.057, 10.196, 21.395], [9.167, 10.222, 23.544], [1.068, 4.974, 25.549], [5.422, 10.244, 19.882], [9.31, 10.278, 21.361], [1.068, 1.473, 25.555], [6.324, 8.475, 25.553], [6.641, 10.223, 23.736], [5.167, 3.224, 25.126], [3.147, 4.957, 21.814], [5.704, 3.4, 20.339], [6.643, 6.725, 23.741], [5.175, 10.222, 25.126], [1.391, 10.224, 23.739], [3.918, 10.22, 23.545], [3.407, 7.454, 16.502], [9.168, 6.725, 23.541], [7.427, 1.343, 17.761], [2.51, 8.475, 24.028], [2.504, 1.474, 24.028], [2.5, 10.227, 19.995], [4.393, 5.201, 18.235], [1.394, 6.726, 23.734], [5.554, 10.207, 16.524], [10.418, 3.222, 25.128], [2.646, 8.418, 21.824], [7.759, 8.474, 24.029], [1.074, 8.472, 25.551], [0.04, 1.48, 21.775], [3.323, 4.918, 14.541], [9.688, 2.061, 18.102], [10.167, 0.467, 19.53], [1.366, 1.611, 18.068], [3.055, 7.024, 14.251], [1.254, 10.215, 16.435], [6.872, 1.613, 15.014], [4.725, 3.114, 13.048], [1.236, 9.161, 17.898], [0.649, 5.458, 17.08], [7.916, 7.378, 15.169], [3.033, 2.746, 19.633], [1.313, 9.033, 15.187], [6.004, 1.309, 16.658], [5.504, 8.263, 14.257], [7.365, 6.98, 12.468], [1.06, 6.24, 15.576], [7.641, 5.632, 16.444], [4.642, 6.782, 17.634], [10.187, 0.611, 16.318], [7.832, 10.131, 20.008], [8.323, 1.91, 12.846], [2.73, 0.719, 16.29], [7.804, 4.461, 15.262], [7.792, 9.896, 13.718], [3.314, 7.316, 19.51], [10.49, 8.403, 20.892], [5.808, 7.845, 18.494], [4.951, 1.997, 17.985], [7.145, 8.146, 13.822], [8.093, 6.775, 19.9]]}, "structure_after_r2SCAN": {"cell_angstrom": [10.5, 10.5, 31.0], "elements": "Si O Si O O O O O O Si O O Si O O O Si O O O Si O O O Si O O O O O Si O Si Si Si Si Si Si O O O O O Si Si O O O Si O O Si O Si Si O O Si O Si O O O O Si O O O O O Si O O Hf O O O O O O O O Hf Hf O Hf O O Hf O O O O O O O O O Hf Hf Hf Hf Hf Hf Hf O Hf O O O O O Hf Hf Hf Hf O O O Hf O O O Hf O O O Hf O O O O O Hf Hf O O O O Hf O Hf O O O Pa O O Pa Mo O O O Mo O O O Mo O O O Mo Mo O O O O O O O O O O Mo O", "tags": "0010100110000100011111110000010100001110001101101101011001100100011011102112212211121121212121122212121112211112112122112222112222121221121212211111111111111111111111111111111", "positions_angstrom": [[4.132, 8.754, 6.147], [2.688, 8.373, 5.445], [7.378, 0.741, 13.482], [7.721, 10.191, 6.508], [2.322, 4.016, 17.352], [3.812, 10.216, 6.755], [1.936, 1.716, 6.265], [4.231, 1.288, 10.933], [7.673, 4.192, 17.83], [5.612, 3.394, 6.859], [0.353, 2.418, 8.355], [10.269, 0.332, 6.861], [8.254, 7.881, 8.682], [9.291, 2.797, 10.511], [8.756, 3.938, 8.117], [3.432, 5.638, 8.565], [9.342, 2.672, 8.948], [1.84, 2.127, 10.919], [0.817, 8.304, 11.747], [6.277, 2.802, 10.904], [1.896, 9.516, 11.981], [4.514, 4.76, 10.67], [8.282, 4.464, 12.205], [1.19, 6.342, 9.877], [0.407, 1.832, 6.817], [3.043, 1.366, 8.534], [9.001, 9.326, 8.665], [4.945, 4.82, 6.435], [0.233, 7.231, 5.766], [8.21, 7.297, 10.176], [9.237, 6.753, 6.205], [3.572, 7.338, 10.347], [8.638, 3.799, 6.49], [2.546, 6.866, 9.19], [3.883, 5.871, 7.01], [1.753, 7.31, 6.292], [0.811, 6.709, 11.392], [5.284, 2.01, 11.892], [2.369, 10.075, 10.508], [9.83, 2.774, 5.989], [2.514, 5.866, 6.115], [5.71, 3.415, 8.463], [0.056, 2.894, 12.712], [1.364, 1.978, 12.482], [7.04, 8.724, 6.289], [2.371, 2.564, 13.606], [3.029, 8.761, 12.898], [8.46, 1.379, 8.47], [5.9, 4.09, 9.981], [5.974, 0.783, 12.72], [4.424, 7.41, 7.035], [8.207, 5.916, 11.211], [5.634, 8.903, 5.485], [3.82, 6.057, 11.36], [9.065, 3.076, 12.084], [9.16, 6.843, 7.828], [8.917, 5.226, 5.777], [2.846, 1.102, 10.13], [7.076, 5.176, 10.162], [3.354, 1.25, 6.966], [6.888, 8.104, 7.81], [9.86, 6.128, 11.652], [7.098, 3.296, 6.193], [4.581, 2.198, 6.454], [8.854, 0.055, 7.62], [1.253, 0.341, 12.728], [4.155, 2.825, 15.562], [1.863, 7.658, 7.912], [4.656, 6.527, 12.63], [2.231, 6.05, 12.127], [3.678, 3.362, 14.141], [8.114, 7.74, 5.542], [9.861, 0.853, 25.387], [7.409, 0.787, 20.229], [11.222, 4.575, 21.401], [7.052, 0.85, 25.437], [9.862, 4.355, 25.384], [8.754, 7.84, 21.82], [2.122, 2.602, 23.625], [4.617, 7.851, 25.388], [5.926, 7.836, 21.477], [10.339, 3.564, 17.199], [2.344, 7.854, 19.624], [11.156, 9.6, 25.014], [6.27, 5.785, 16.188], [4.793, 2.533, 21.281], [4.612, 0.858, 25.383], [6.284, 5.377, 20.617], [8.489, 0.852, 23.914], [3.492, 0.934, 21.784], [4.653, 6.101, 23.428], [5.967, 0.778, 21.646], [9.868, 7.853, 25.388], [1.245, 6.219, 18.629], [9.002, 2.476, 19.77], [4.609, 4.355, 25.388], [7.051, 4.351, 25.438], [4.647, 2.608, 23.428], [7.736, 4.28, 19.901], [5.906, 6.102, 25.014], [7.405, 7.852, 20.133], [3.24, 4.353, 23.912], [10.326, 2.78, 21.371], [10.089, 6.17, 21.322], [4.623, 6.139, 21.306], [7.372, 2.602, 23.624], [11.159, 6.102, 25.009], [1.021, 2.59, 19.712], [8.718, 4.283, 21.732], [9.564, 5.999, 16.992], [8.712, 0.796, 21.765], [9.898, 2.601, 23.43], [2.228, 0.947, 20.116], [3.683, 2.435, 17.419], [8.489, 4.352, 23.914], [4.807, 9.586, 21.276], [9.901, 9.6, 23.43], [1.802, 4.352, 25.435], [6.171, 9.669, 19.75], [10.084, 9.71, 21.255], [1.802, 0.851, 25.441], [7.058, 7.853, 25.439], [7.375, 9.601, 23.622], [5.901, 2.602, 25.012], [3.828, 4.316, 21.74], [6.474, 2.688, 20.158], [7.377, 6.103, 23.627], [5.909, 9.6, 25.012], [2.125, 9.602, 23.626], [4.652, 9.599, 23.431], [3.931, 6.915, 16.574], [9.902, 6.103, 23.428], [8.147, 0.805, 17.909], [3.244, 7.853, 23.914], [3.238, 0.852, 23.914], [3.251, 9.66, 19.919], [4.81, 4.434, 18.007], [2.128, 6.104, 23.62], [6.512, 9.379, 16.652], [11.152, 2.601, 25.014], [3.36, 7.799, 21.687], [8.493, 7.852, 23.915], [1.808, 7.85, 25.437], [0.824, 0.878, 21.674], [3.427, 4.976, 14.343], [10.416, 1.68, 18.072], [10.86, 0.039, 19.396], [2.109, 1.202, 17.928], [3.354, 7.066, 14.194], [1.976, 9.901, 16.432], [7.202, 1.163, 15.082], [4.784, 3.087, 12.99], [2.011, 8.816, 17.868], [0.97, 5.182, 17.19], [8.201, 7.134, 15.063], [3.787, 2.235, 19.576], [1.954, 8.622, 15.198], [6.795, 0.533, 16.756], [5.625, 7.99, 14.418], [7.378, 6.864, 12.439], [1.382, 5.971, 15.727], [8.074, 5.215, 16.397], [5.095, 6.12, 17.625], [10.9, 0.281, 16.279], [8.6, 9.486, 19.907], [8.338, 1.79, 12.798], [3.462, 0.275, 16.138], [8.417, 4.169, 15.141], [7.872, 9.669, 13.55], [3.922, 6.618, 19.377], [11.196, 7.903, 20.847], [6.403, 7.062, 18.47], [5.491, 1.368, 17.577], [7.264, 7.924, 13.852], [8.761, 6.155, 19.807]]}, "run_times": ["melt and quench of 2 cells with the learned potential PET-MAD, 64 runs (175 atoms): 2,319 to 5,600 s each on 4 vCPUs (AMD EPYC, Intel Xeon).", "r²SCAN relaxation, 127 runs (175 atoms): 278 to 2,631 s each on 16 vCPUs (AMD EPYC, Intel Xeon).", "HSE06 single point, 4 runs (175 atoms): 526 to 1,227 s each on 16 vCPUs (AMD EPYC, Intel Xeon)."]}